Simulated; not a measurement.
{"formula": "BaYb2CuO5", "space_group": "Pnma", "property": "magnetic order and moments", "units": {"net spin moment": "μB per formula unit", "spin moment of Yb": "μB", "spin moment of Cu": "μB"}, "notes": ["An atom's calculated moment is the spin within a sphere whose radius is about 0.4 of its shortest bond. That isn't what is measured: in an ionic crystal it leaves out part of the ion's spin, a tenth in one test. So no difference from a measured moment is worked out.", "The measured volume is a single paper's, mostly at room temperature, and other papers' can differ from it by 1 or 2%.", "A ground state's magnetic order is among collinear orders.", "A ground state's net spin moment is of the spins alone.", "A ground state's spin moment of Yb is of the spin within an atomic sphere.", "A ground state's spin moment of Cu is of the spin within an atomic sphere.", "A hybrid's magnetic order is among a few collinear orders from r²SCAN's search.", "The starting structure is a measured one from the Crystallography Open Database, with 36 atoms in the primitive cell.", "The ground states with a U are in r²SCAN+U (U = 3 eV on Cu).", "Each ground state has the lowest of a few collinear magnetic orders, which needn't be the real crystal's.", "A method without structure_from relaxed the crystal itself. Its time sums all of its runs on this crystal, with any search of magnetic orders. A method with structure_from starts from that ground state, whose runs its time leaves out, and so does one with relaxed_again_from, which then relaxes the crystal by its own method. Runs on elements and free atoms, which many crystals share, are mostly left out too. Machines differ, so like runs' times can differ severalfold. K-points are counted before symmetry."], "notes_on_several_methods": [{"methods": ["LDA", "BLYP", "PBE", "PBEsol", "revPBE", "RPBE", "PBE+D3", "revPBE+D3"], "note": "The ground state's runs didn't search the filling of the open d or f shell, so a state of lower energy, perhaps with a gap, may have been missed."}], "calculated": {"the local density approximation": [{"method": "LDA", "program": "our DFT code", "values": {"magnetic order": "ferromagnetic", "net spin moment": 1.19, "spin moment of Yb": 0.66, "spin moment of Cu": 0.1}, "volume_above_measured_percent": -5.5, "vCPU_hours": 154, "longest_run": "Our DFT code, LDA single point (36 atoms, 48 k-points, spin-polarised, light settings): 20 min on 16 vCPUs (Intel Xeon)"}], "GGAs": [{"method": "BLYP", "program": "our DFT code", "qualified_as": {"magnetic order": "undecided"}, "values": {"magnetic order": "ferrimagnetic", "net spin moment": 1.0, "spin moment of Yb": 0.7, "spin moment of Cu": 0.28}, "volume_above_measured_percent": 8.4, "vCPU_hours": 162, "longest_run": "Our DFT code, BLYP relaxation (36 atoms, 180 k-points, spin-polarised, 2 steps): 67 min on 32 vCPUs (Intel Xeon)"}, {"method": "PBE", "program": "our DFT code", "qualified_as": {"magnetic order": "undecided"}, "values": {"magnetic order": "ferrimagnetic", "net spin moment": 1.0, "spin moment of Yb": 0.7, "spin moment of Cu": 0.29}, "volume_above_measured_percent": 3.4, "vCPU_hours": 148, "longest_run": "Our DFT code, PBE single point (72 atoms, 24 k-points, spin-polarised, light settings): 26 min on 32 vCPUs (Intel Xeon)"}, {"method": "PBEsol", "program": "our DFT code", "values": {"magnetic order": "ferromagnetic", "net spin moment": 1.1, "spin moment of Yb": 0.69, "spin moment of Cu": 0.19}, "volume_above_measured_percent": -1.9, "vCPU_hours": 129, "longest_run": "Our DFT code, PBEsol single point (36 atoms, 180 k-points, spin-polarised): 38 min on 32 vCPUs (Intel Xeon)"}, {"method": "revPBE", "program": "our DFT code", "qualified_as": {"magnetic order": "undecided"}, "values": {"magnetic order": "ferrimagnetic", "net spin moment": 1.0, "spin moment of Yb": 0.7, "spin moment of Cu": 0.29}, "volume_above_measured_percent": 6.7, "vCPU_hours": 225, "longest_run": "Our DFT code, revPBE single point (36 atoms, 40 k-points, spin-polarised, light settings): 48 min on 16 vCPUs (Intel Xeon)"}, {"method": "RPBE", "program": "our DFT code", "qualified_as": {"magnetic order": "undecided"}, "values": {"magnetic order": "ferrimagnetic", "net spin moment": 1.0, "spin moment of Yb": 0.7, "spin moment of Cu": 0.28}, "volume_above_measured_percent": 7.9, "vCPU_hours": 232, "longest_run": "Our DFT code, RPBE relaxation (36 atoms, 180 k-points, spin-polarised, 4 steps): 77 min on 32 vCPUs (AMD EPYC)"}], "GGAs with dispersion forces": [{"method": "PBE+D3", "program": "our DFT code", "qualified_as": {"magnetic order": "undecided"}, "values": {"magnetic order": "ferrimagnetic", "net spin moment": 1.03, "spin moment of Yb": 0.7, "spin moment of Cu": 0.27}, "volume_above_measured_percent": 0.5, "vCPU_hours": 254, "longest_run": "Our DFT code, PBE+D3 single point (72 atoms, 24 k-points, spin-polarised, light settings): 40 min on 32 vCPUs (AMD EPYC)"}, {"method": "revPBE+D3", "program": "our DFT code", "qualified_as": {"magnetic order": "its energy against the other sort of order wasn't established"}, "values": {"magnetic order": "ferrimagnetic", "net spin moment": 1.01, "spin moment of Yb": 0.7, "spin moment of Cu": 0.29}, "volume_above_measured_percent": 0.7, "vCPU_hours": 210, "longest_run": "Our DFT code, revPBE+D3 single point (72 atoms, 24 k-points, spin-polarised, light settings): 35 min on 32 vCPUs (AMD EPYC)"}], "meta-GGAs": [{"method": "r²SCAN", "program": "our DFT code", "qualified_as": {"magnetic order": "undecided", "net spin moment": "in its own antiferromagnetic order"}, "values": {"magnetic order": "antiferromagnetic", "net spin moment": 0.0, "spin moment of Yb": 0.92, "spin moment of Cu": 0.6}, "volume_above_measured_percent": -0.3, "vCPU_hours": 219, "longest_run": "Our DFT code, r²SCAN relaxation (36 atoms, 105 k-points, spin-polarised, 9 steps): 52 min on 32 vCPUs (Intel Xeon)"}, {"method": "r²SCAN+D3", "program": "our DFT code", "qualified_as": {"magnetic order": "undecided"}, "values": {"magnetic order": "ferrimagnetic", "net spin moment": 1.0, "spin moment of Yb": 0.93, "spin moment of Cu": 0.6}, "volume_above_measured_percent": -1.5, "vCPU_hours": 231, "longest_run": "Our DFT code, r²SCAN+D3 single point (36 atoms, 36 k-points, spin-polarised, light settings): 43 min on 16 vCPUs (Intel Xeon)"}, {"method": "r²SCAN+D4", "program": "our DFT code", "qualified_as": {"magnetic order": "its energy against the other sort of order wasn't established"}, "values": {"magnetic order": "ferrimagnetic", "net spin moment": 1.0, "spin moment of Yb": 0.93, "spin moment of Cu": 0.6}, "volume_above_measured_percent": -1.1, "vCPU_hours": 587, "longest_run": "Our DFT code, r²SCAN+D4 relaxation (72 atoms, 108 k-points, spin-polarised, 6 steps): 4.6 h on 16 vCPUs (AMD EPYC)"}, {"method": "r²SCAN+rVV10", "program": "our DFT code", "qualified_as": {"magnetic order": "undecided", "net spin moment": "in its own antiferromagnetic order"}, "values": {"magnetic order": "antiferromagnetic", "net spin moment": 0.0, "spin moment of Yb": 0.93, "spin moment of Cu": 0.6}, "volume_above_measured_percent": -1.6, "vCPU_hours": 337, "longest_run": "Our DFT code, r²SCAN+rVV10 relaxation (36 atoms, 180 k-points, spin-polarised, 8 steps): 1.7 h on 32 vCPUs (AMD EPYC)"}], "functionals with a Hubbard U": [{"method": "r²SCAN+U", "program": "our DFT code", "qualified_as": {"net spin moment": "in its own antiferromagnetic order"}, "values": {"magnetic order": "antiferromagnetic", "net spin moment": 0.0, "spin moment of Yb": 0.93, "spin moment of Cu": 0.64}, "volume_above_measured_percent": -0.2, "vCPU_hours": 323, "longest_run": "Our DFT code, r²SCAN+U relaxation (72 atoms, 36 k-points, spin-polarised, 5 steps): 90 min on 32 vCPUs (AMD EPYC)"}], "hybrid functionals": [{"method": "B3LYP", "program": "our DFT code", "qualified_as": {"magnetic order": "undecided"}, "values": {"magnetic order": "ferrimagnetic", "net spin moment": 1.0, "spin moment of Yb": 0.98, "spin moment of Cu": 0.67}, "volume_above_measured_percent": 3.5, "vCPU_hours": 474, "longest_run": "Our DFT code, B3LYP relaxation (36 atoms, 16 k-points, spin-polarised, 8 steps): 2.9 h on 32 vCPUs (Intel Xeon)"}, {"method": "HSE06", "program": "our DFT code", "qualified_as": {"magnetic order": "undecided", "net spin moment": "in its own antiferromagnetic order"}, "values": {"magnetic order": "antiferromagnetic", "net spin moment": 0.0, "spin moment of Yb": 0.98, "spin moment of Cu": 0.71}, "volume_above_measured_percent": -0.1, "vCPU_hours": 388, "longest_run": "Our DFT code, HSE06 relaxation (36 atoms, 16 k-points, spin-polarised, 7 steps): 79 min on 32 vCPUs (AMD EPYC)"}, {"method": "HSE06+D3", "program": "our DFT code", "qualified_as": {"magnetic order": "its energy against the other sort of order wasn't established"}, "values": {"magnetic order": "ferromagnetic", "net spin moment": 3.0, "spin moment of Yb": 0.99, "spin moment of Cu": 0.71}, "volume_above_measured_percent": -3.4, "vCPU_hours": 487, "longest_run": "Our DFT code, r²SCAN+rVV10 relaxation (36 atoms, 180 k-points, spin-polarised, 8 steps): 1.7 h on 32 vCPUs (AMD EPYC)"}, {"method": "HSEsol", "program": "our DFT code", "qualified_as": {"magnetic order": "undecided"}, "values": {"magnetic order": "ferrimagnetic", "net spin moment": 0.0, "spin moment of Yb": 0.98, "spin moment of Cu": 0.7}, "volume_above_measured_percent": -3.1, "vCPU_hours": 416, "longest_run": "Our DFT code, HSEsol relaxation (36 atoms, 16 k-points, spin-polarised, 8 steps): 1.9 h on 32 vCPUs (AMD EPYC)"}, {"method": "PBE0", "program": "our DFT code", "qualified_as": {"magnetic order": "undecided"}, "values": {"magnetic order": "ferrimagnetic", "net spin moment": 0.0, "spin moment of Yb": 0.99, "spin moment of Cu": 0.71}, "volume_above_measured_percent": -0.1, "vCPU_hours": 569, "longest_run": "Our DFT code, PBE0 relaxation (36 atoms, 16 k-points, spin-polarised, 7 steps): 2.1 h on 32 vCPUs (Intel Xeon)"}, {"method": "r²SCANh", "program": "our DFT code", "qualified_as": {"magnetic order": "its energy against the other sort of order wasn't established"}, "values": {"magnetic order": "ferrimagnetic", "net spin moment": 1.0, "spin moment of Yb": 0.98, "spin moment of Cu": 0.68}, "volume_above_measured_percent": -0.9, "vCPU_hours": 464, "longest_run": "Our DFT code, r²SCANh relaxation (36 atoms, 16 k-points, spin-polarised, 9 steps): 2.8 h on 32 vCPUs (Intel Xeon)"}]}, "without_a_value": [{"methods": ["AM05 in VASP", "BEEF-vdW in VASP", "vdW-DF2 in VASP", "rev-vdW-DF2 in VASP", "optB86b-vdW in VASP", "optB88-vdW in VASP", "vdW-DF-cx in VASP", "vdW-DF3-opt2 in VASP", "rVV10 in VASP", "LAK in VASP", "r²SCAN in VASP", "SCAN in VASP", "revTPSS in VASP", "MS2 in VASP"], "why": "It gave no result. It was stopped before it finished."}, {"methods": ["r²SCAN0 in our DFT code"], "why": "It gave no result. The electrons lost their state as the crystal relaxed in r²SCAN0."}, {"methods": ["OFR2 in VASP"], "why": "Our set-up doesn't run it."}]}